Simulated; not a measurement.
{"material": "WIr₃ on Ge(111)", "family": "metallic compounds on silicon and germanium", "design": {"semiconductor": "Ge", "face": "(111)", "contact": "WIr3"}, "name": "WIr₃ on Ge(111)", "semiconductor": "Ge", "semiconductor_face": "(111)", "contact": "WIr3", "contact_structure": "relaxed from COD 1538094", "contact_space_group": "P6_3/mmc", "spin": "none, so any magnetic order is left out", "terminating_element": null, "segregated_element": null, "method": "Periodic cells of alternating semiconductor and contact, each with two interfaces and its own orientation of the contact, which takes the strain. The learned potential PET-MAD chose each cell's endings and arrangement. Our DFT code then relaxed all but the semiconductor's middle in r²SCAN (PAW, 480 eV). A barrier joins r²SCAN's Fermi level to the bulk's HSE06 band edges through the electrostatic potential in that middle, with spin–orbit coupling in the valence edge. It and the interface energy are means of the cell's two interfaces. The interface energy is against the bulk semiconductor and the strained contact, whose strain energy is the learned potential's, at the chemical potentials given, which are in the middle of any range that is left free, and against the pure element for any added atoms. That with no reservoir has each cell at the potentials that favour it least, of those that the two crystals allow. A relaxation has settled once its forces are under 0.12 eV/Å and the next step promises under 0.03 eV, or once they are under 0.35 eV/Å and two steps have gained under 0.03 eV.", "check_against_measurements": {"summary": "This method failed its comparison with measurements on such contacts. Against published barriers of 12 compound contacts on Si and Ge, half of them sputtered nitrides and most with one reading, it was 0.30 eV off (root mean square). The difference between two contacts was 0.36 eV off, which is worse than the 0.26 eV of predicting none, and had the right sign in only 7 of 18 pairs that differ by 0.2 eV or more. Three of the nitrides, including the worst miss, had an amorphous layer at the interface, which the calculation lacks, but it fails without them too. SiGe and interface energies are unchecked. So these values are this method's, and aren't known to be a real contact's.", "properties": {}}, "known_limit": "In the comparison with measurements, six of the seven contacts on Ge whose electron barriers were calculated under 0.35 eV measure 0.49 to 0.60 eV. So a low calculated electron barrier on Ge, or a high one for holes, is probably not a real contact's.", "notes": ["every interface is clean and at 0 K; the search lets the outer 3 to 4 Å of each crystal mix, which for a reactive metal can take up most or all of the contact, as that may be only 11 Å thick", "the search is short and can miss the lowest arrangement, and the barriers have no image lowering or band bending", "the k-mesh is shifted to leave out the zone's centre, so states at a band's very edge aren't sampled; a negative barrier means that the Fermi level lies in the band, and its size is rough", "VASP supplied the band edges' small steps from the k-mesh to the true extrema, and the spin–orbit shift"], "caution": "Some of these results are doubtful; see the notes after them.", "electron_barrier_eV": 0.78, "hole_barrier_eV": -0.13, "hse06_band_gap_eV": 0.65, "interface_energy_J_per_m2": 0.92, "interface_energy_with_no_reservoir_J_per_m2": 1.18, "values_are": "means over the cells", "cells_without_a_result": 0, "barrier_standard_error_eV": 0.14, "barrier_standard_error_is": "from the 0.14 eV by which such a contact's cells usually scatter", "chemical_potentials_against_the_elements_eV": {"Ge": 0.0, "W": -0.73, "Ir": -0.24}, "cells": [{"contact_face": "(10-10)", "contact_strains_percent": [2.7, -1.9], "area_angstrom2": 97.6, "formula": "Ge113Ir61W16", "electron_barrier_eV": 0.78, "hole_barrier_eV": -0.13, "interface_energy_J_per_m2": 0.92, "k_mesh": [4, 2, 1], "largest_force_eV_per_angstrom": 0.099, "relaxation_settled": true, "thickest_mixed_layer_angstrom": 2.5, "contact_atoms": 77, "contact_atoms_over_3.6_angstrom_from_the_semiconductors": 34, "structure_from_the_learned_potential": {"lattice_angstrom": [[0.0, 6.951, 0.0], [-14.047, -3.476, 0.0], [-5.098, -1.18, 37.394]], "species": ["Ir", "Ir", "W", "Ir", "W", "W", "Ir", "W", "Ir", "Ir", "Ir", "Ir", "Ir", "Ir", "Ir", "Ir", "Ge", "Ge", "Ge", "Ge", "Ir", "Ir", "Ge", "Ir", "Ge", "Ir", "Ge", "Ge", "Ge", "Ir", "Ir", "Ge", "Ir", "Ge", "Ge", "Ir", "Ge", "Ge", "Ge", "Ge", "Ge", "Ge", "Ge", "Ge", "Ge", "Ge", "Ge", "Ge", "Ge", "Ge", "Ge", "Ge", "Ge", "Ge", "Ge", "Ge", "Ge", "Ge", "Ge", "Ge", "Ge", "Ge", "Ge", "Ge", "Ge", "Ge", "Ge", "Ge", "Ge", "Ge", "Ge", "Ge", "Ge", "Ge", "Ge", "Ge", "Ge", "Ge", "Ge", "Ge", "Ge", "Ge", "Ge", "Ge", "Ge", "Ge", "Ge", "Ge", "Ge", "Ge", "Ge", "Ge", "Ge", "Ge", "Ge", "Ge", "Ge", "Ge", "Ge", "Ge", "Ge", "Ge", "Ge", "Ge", "Ge", "Ge", "Ge", "Ge", "Ge", "Ge", "Ge", "Ge", "Ge", "Ge", "Ge", "Ge", "Ge", "Ge", "Ge", "Ge", "Ge", "Ge", "Ge", "Ge", "Ge", "Ge", "Ge", "Ge", "Ir", "Ge", "Ge", "Ge", "Ge", "Ir", "Ir", "Ge", "Ge", "Ir", "Ir", "Ge", "Ge", "Ge", "Ir", "Ir", "Ir", "Ir", "Ir", "Ir", "Ir", "Ir", "W", "Ir", "W", "W", "W", "Ir", "Ir", "Ir", "W", "W", "W", "W", "Ir", "Ir", "Ir", "Ir", "Ir", "Ir", "Ir", "Ir", "Ir", "Ir", "Ir", "Ir", "Ir", "Ir", "Ir", "Ir", "Ir", "Ir", "Ir", "Ir", "Ir", "Ir", "Ir", "Ir", "W", "W", "W", "W"], "cartesian_positions_angstrom": [[-4.136, 0.949, -15.673], [-11.176, 2.788, -15.624], [-5.951, 3.228, -15.691], [-7.732, -1.539, -15.633], [-12.969, -1.977, -15.618], [-9.383, 0.57, -15.616], [-0.668, 3.645, -15.554], [-2.451, 5.784, -15.59], [-3.401, 3.358, -14.891], [-11.984, 0.413, -14.85], [-5.062, 5.55, -14.851], [-8.522, 2.983, -14.833], [-1.521, 1.214, -14.814], [-6.746, 0.83, -14.83], [-10.359, -1.776, -14.781], [-13.786, 2.596, -14.68], [-5.127, 2.041, -13.386], [-12.054, 3.948, -13.265], [-10.084, 1.717, -13.278], [-7.139, 4.375, -13.251], [-1.818, 4.705, -13.24], [-8.595, -0.41, -13.22], [-13.57, 0.413, -13.079], [-3.391, 0.182, -13.05], [-2.226, 2.332, -12.718], [-5.962, -0.523, -12.455], [-0.977, -0.199, -12.372], [-4.05, 4.814, -12.109], [-10.375, -1.197, -11.813], [-10.416, 3.339, -11.3], [-5.744, 3.247, -11.298], [-8.127, 2.741, -11.173], [-12.504, -0.379, -11.045], [-7.727, 0.28, -11.004], [-4.666, 0.947, -10.924], [-13.342, -2.964, -10.922], [-12.241, 1.887, -10.85], [-0.806, 2.537, -10.667], [-5.994, 3.49, -8.821], [-10.067, 3.485, -8.795], [-0.005, 6.919, -8.642], [-4.059, 0.092, -8.63], [-1.941, 3.44, -8.603], [-12.05, -0.094, -8.616], [-8.04, -0.002, -8.57], [-4.027, 4.652, -7.884], [-8.016, 4.592, -7.841], [-10.069, 1.178, -7.812], [-12.038, -2.384, -7.756], [-6.05, 1.23, -7.752], [-2.012, 1.14, -7.76], [-14.014, 1.132, -7.748], [-8.027, 4.634, -5.325], [-4.013, 4.634, -5.325], [-6.02, 1.158, -5.325], [0.0, 4.634, -5.325], [-2.007, 1.158, -5.325], [-10.033, 1.158, -5.325], [-12.04, -2.317, -5.325], [-6.02, -1.158, -4.506], [-2.007, 5.793, -4.506], [-4.013, 2.317, -4.506], [-12.04, 2.317, -4.506], [0.0, 2.317, -4.506], [-8.027, 2.317, -4.506], [-10.033, -1.158, -4.506], [-6.02, -1.158, -2.048], [-2.007, 5.793, -2.048], [-4.013, 2.317, -2.048], [-12.04, 2.317, -2.048], [0.0, 2.317, -2.048], [-8.027, 2.317, -2.048], [-10.033, -1.158, -2.048], [-4.013, 0.0, -1.229], [0.0, 6.951, -1.229], [-2.007, 3.476, -1.229], [-10.033, 3.476, -1.229], [-12.04, 0.0, -1.229], [-6.02, 3.476, -1.229], [-8.027, 0.0, -1.229], [-4.013, 0.0, 1.229], [0.0, 6.951, 1.229], [-2.007, 3.476, 1.229], [-10.033, 3.476, 1.229], [-12.04, 0.0, 1.229], [-6.02, 3.476, 1.229], [-8.027, 0.0, 1.229], [-2.007, 1.158, 2.048], [-12.04, -2.317, 2.048], [0.0, 4.634, 2.048], [-8.027, 4.634, 2.048], [-10.033, 1.158, 2.048], [-4.013, 4.634, 2.048], [-6.02, 1.158, 2.048], [-2.007, 1.158, 4.506], [-12.04, -2.317, 4.506], [0.0, 4.634, 4.506], [-8.027, 4.634, 4.506], [-10.033, 1.158, 4.506], [-4.013, 4.634, 4.506], [-6.02, 1.158, 4.506], [0.0, 2.317, 5.325], [-10.033, -1.158, 5.325], [-12.04, 2.317, 5.325], [-6.02, -1.158, 5.325], [-8.027, 2.317, 5.325], [-2.007, 5.793, 5.325], [-4.013, 2.317, 5.325], [-11.999, 2.37, 7.728], [-8.037, 2.268, 7.719], [-1.963, 5.802, 7.74], [-4.088, 2.254, 7.819], [-14.003, -1.181, 7.835], [-6.068, -1.242, 7.835], [-9.962, -1.114, 7.93], [-2.025, 3.455, 8.555], [-4.036, -0.101, 8.608], [-12.02, 0.098, 8.637], [-9.987, 3.45, 8.646], [-13.996, 3.425, 8.735], [-6.107, 3.344, 8.75], [-7.911, 0.071, 8.824], [-6.738, 1.675, 10.699], [-1.545, 4.459, 10.751], [-1.996, 1.093, 10.871], [-12.082, 1.144, 10.911], [-10.135, 2.755, 11.058], [-4.556, 0.153, 11.084], [-0.043, 6.327, 11.149], [-12.395, -2.693, 12.315], [-7.55, 4.37, 12.357], [-0.507, 2.803, 12.425], [-9.63, -0.124, 12.454], [-8.329, 2.016, 12.63], [-5.334, 5.361, 12.72], [-4.809, 2.757, 12.761], [-2.976, 4.516, 12.765], [-10.001, 4.404, 12.917], [-12.036, -0.328, 12.965], [-1.408, 0.299, 13.205], [-13.508, 1.756, 13.252], [-6.711, 0.3, 13.306], [-6.58, 3.548, 14.565], [-3.172, -0.774, 14.61], [-1.373, 3.913, 14.602], [-11.873, 3.102, 14.618], [-13.731, -1.698, 14.632], [-10.137, 0.962, 14.629], [-8.368, -1.236, 14.695], [-4.881, 1.345, 14.751], [-9.255, 3.306, 15.357], [-11.047, -1.448, 15.357], [-5.73, -1.082, 15.473], [-12.713, 0.666, 15.48], [-2.286, 1.59, 15.508], [-7.542, 1.2, 15.477], [-0.5, 6.335, 15.472], [-3.977, 3.745, 15.495], [-5.764, 2.455, 17.014], [-2.25, 5.056, 17.007], [-9.285, -0.157, 16.964], [-12.771, -2.764, 16.957], [-3.999, 0.256, 17.073], [-0.486, 2.891, 17.034], [-7.501, 4.6, 17.037], [-11.014, 2.018, 17.032], [-8.393, 2.224, 17.83], [-4.881, 4.825, 17.833], [-11.896, -0.385, 17.798], [-1.377, 0.494, 17.802], [-6.626, 0.059, 17.809], [-3.12, 2.663, 17.846], [-10.138, 4.406, 17.771], [-13.656, 1.811, 17.815], [-6.632, 3.528, 19.434], [-3.134, 6.138, 19.442], [-10.149, 0.914, 19.403], [-13.658, -1.686, 19.383], [-4.882, 1.368, 19.441], [-1.37, 3.99, 19.397], [-8.383, -1.241, 19.365], [-11.897, 3.108, 19.383], [-9.267, 3.323, 20.151], [-5.752, -1.04, 20.213], [-12.779, 0.707, 20.171], [-2.226, 1.579, 20.196], [-7.503, 1.14, 20.228], [-4.002, 3.752, 20.289], [-11.021, -1.48, 20.228], [-0.492, 6.361, 20.25]]}, "structure_relaxed_in_r2scan": {"lattice_angstrom": [[0.0, 6.951, 0.0], [-14.047, -3.476, 0.0], [-5.127, -1.18, 37.379]], "species": ["Ir", "Ir", "W", "Ir", "W", "W", "Ir", "W", "Ir", "Ir", "Ir", "Ir", "Ir", "Ir", "Ir", "Ir", "Ge", "Ge", "Ge", "Ge", "Ir", "Ir", "Ge", "Ir", "Ge", "Ir", "Ge", "Ge", "Ge", "Ir", "Ir", "Ge", "Ir", "Ge", "Ge", "Ir", "Ge", "Ge", "Ge", "Ge", "Ge", "Ge", "Ge", "Ge", "Ge", "Ge", "Ge", "Ge", "Ge", "Ge", "Ge", "Ge", "Ge", "Ge", "Ge", "Ge", "Ge", "Ge", "Ge", "Ge", "Ge", "Ge", "Ge", "Ge", "Ge", "Ge", "Ge", "Ge", "Ge", "Ge", "Ge", "Ge", "Ge", "Ge", "Ge", "Ge", "Ge", "Ge", "Ge", "Ge", "Ge", "Ge", "Ge", "Ge", "Ge", "Ge", "Ge", "Ge", "Ge", "Ge", "Ge", "Ge", "Ge", "Ge", "Ge", "Ge", "Ge", "Ge", "Ge", "Ge", "Ge", "Ge", "Ge", "Ge", "Ge", "Ge", "Ge", "Ge", "Ge", "Ge", "Ge", "Ge", "Ge", "Ge", "Ge", "Ge", "Ge", "Ge", "Ge", "Ge", "Ge", "Ge", "Ge", "Ge", "Ge", "Ge", "Ge", "Ge", "Ir", "Ge", "Ge", "Ge", "Ge", "Ir", "Ir", "Ge", "Ge", "Ir", "Ir", "Ge", "Ge", "Ge", "Ir", "Ir", "Ir", "Ir", "Ir", "Ir", "Ir", "Ir", "W", "Ir", "W", "W", "W", "Ir", "Ir", "Ir", "W", "W", "W", "W", "Ir", "Ir", "Ir", "Ir", "Ir", "Ir", "Ir", "Ir", "Ir", "Ir", "Ir", "Ir", "Ir", "Ir", "Ir", "Ir", "Ir", "Ir", "Ir", "Ir", "Ir", "Ir", "Ir", "Ir", "W", "W", "W", "W"], "cartesian_positions_angstrom": [[-4.104, 0.93, -15.667], [-11.129, 2.763, -15.643], [-5.909, 3.207, -15.696], [-7.692, -1.547, -15.642], [-12.906, -2.004, -15.645], [-9.357, 0.553, -15.648], [-0.622, 3.656, -15.583], [-2.412, 5.764, -15.576], [-3.355, 3.342, -14.878], [-11.965, 0.358, -14.88], [-5.071, 5.514, -14.821], [-8.494, 2.964, -14.869], [-1.489, 1.194, -14.818], [-6.7, 0.817, -14.839], [-10.296, -1.808, -14.822], [-13.722, 2.583, -14.656], [-5.07, 2.021, -13.368], [-11.896, 3.813, -13.343], [-10.049, 1.734, -13.304], [-7.136, 4.369, -13.284], [-1.766, 4.712, -13.239], [-8.58, -0.397, -13.246], [-13.509, 0.417, -13.085], [-3.37, 0.161, -13.053], [-2.162, 2.315, -12.746], [-5.959, -0.52, -12.446], [-0.958, -0.178, -12.336], [-4.053, 4.828, -12.105], [-10.36, -1.196, -11.802], [-10.448, 3.312, -11.285], [-5.758, 3.256, -11.327], [-8.133, 2.704, -11.116], [-12.478, -0.307, -11.034], [-7.759, 0.256, -10.989], [-4.679, 0.956, -10.907], [-13.369, -2.82, -10.868], [-12.371, 1.978, -10.757], [-0.837, 2.698, -10.667], [-6.033, 3.489, -8.836], [-10.083, 3.497, -8.781], [-0.051, 6.965, -8.618], [-4.095, 0.105, -8.612], [-1.975, 3.471, -8.58], [-12.075, -0.057, -8.586], [-8.072, -0.022, -8.555], [-4.063, 4.653, -7.898], [-8.033, 4.572, -7.833], [-10.087, 1.177, -7.808], [-12.046, -2.355, -7.752], [-6.088, 1.234, -7.757], [-2.056, 1.162, -7.761], [-14.044, 1.158, -7.746], [-8.027, 4.634, -5.325], [-4.013, 4.634, -5.325], [-6.02, 1.158, -5.325], [0.0, 4.634, -5.325], [-2.007, 1.158, -5.325], [-10.033, 1.158, -5.325], [-12.04, -2.317, -5.325], [-6.02, -1.158, -4.506], [-2.007, 5.793, -4.506], [-4.013, 2.317, -4.506], [-12.04, 2.317, -4.506], [0.0, 2.317, -4.506], [-8.027, 2.317, -4.506], [-10.033, -1.158, -4.506], [-6.02, -1.158, -2.048], [-2.007, 5.793, -2.048], [-4.013, 2.317, -2.048], [-12.04, 2.317, -2.048], [0.0, 2.317, -2.048], [-8.027, 2.317, -2.048], [-10.033, -1.158, -2.048], [-4.013, 0.0, -1.229], [0.0, 6.951, -1.229], [-2.007, 3.476, -1.229], [-10.033, 3.476, -1.229], [-12.04, 0.0, -1.229], [-6.02, 3.476, -1.229], [-8.027, 0.0, -1.229], [-4.013, 0.0, 1.229], [0.0, 6.951, 1.229], [-2.007, 3.476, 1.229], [-10.033, 3.476, 1.229], [-12.04, 0.0, 1.229], [-6.02, 3.476, 1.229], [-8.027, 0.0, 1.229], [-2.007, 1.158, 2.048], [-12.04, -2.317, 2.048], [0.0, 4.634, 2.048], [-8.027, 4.634, 2.048], [-10.033, 1.158, 2.048], [-4.013, 4.634, 2.048], [-6.02, 1.158, 2.048], [-2.007, 1.158, 4.506], [-12.04, -2.317, 4.506], [0.0, 4.634, 4.506], [-8.027, 4.634, 4.506], [-10.033, 1.158, 4.506], [-4.013, 4.634, 4.506], [-6.02, 1.158, 4.506], [0.0, 2.317, 5.325], [-10.033, -1.158, 5.325], [-12.04, 2.317, 5.325], [-6.02, -1.158, 5.325], [-8.027, 2.317, 5.325], [-2.007, 5.793, 5.325], [-4.013, 2.317, 5.325], [-12.02, 2.371, 7.732], [-8.052, 2.316, 7.703], [-1.963, 5.822, 7.734], [-4.093, 2.286, 7.82], [-14.015, -1.183, 7.838], [-6.066, -1.231, 7.832], [-9.976, -1.094, 7.941], [-2.022, 3.473, 8.519], [-4.036, -0.084, 8.559], [-12.037, 0.092, 8.643], [-10.004, 3.467, 8.648], [-14.014, 3.417, 8.73], [-6.12, 3.352, 8.736], [-7.907, 0.111, 8.746], [-6.755, 1.626, 10.646], [-1.515, 4.443, 10.722], [-1.987, 1.041, 10.823], [-12.09, 1.123, 10.912], [-10.132, 2.738, 11.044], [-4.607, 0.087, 11.014], [-0.025, 6.305, 11.161], [-12.398, -2.714, 12.316], [-7.548, 4.363, 12.278], [-0.548, 2.763, 12.433], [-9.615, -0.145, 12.45], [-8.308, 2.008, 12.628], [-5.32, 5.335, 12.723], [-4.848, 2.76, 12.749], [-2.933, 4.542, 12.728], [-9.993, 4.365, 12.958], [-12.027, -0.326, 12.976], [-1.392, 0.312, 13.169], [-13.526, 1.726, 13.263], [-6.701, 0.289, 13.308], [-6.564, 3.546, 14.56], [-3.177, -0.793, 14.579], [-1.346, 3.884, 14.591], [-11.882, 3.089, 14.64], [-13.673, -1.735, 14.628], [-10.115, 0.935, 14.637], [-8.359, -1.233, 14.674], [-4.875, 1.338, 14.732], [-9.247, 3.298, 15.361], [-11.014, -1.479, 15.368], [-5.718, -1.094, 15.485], [-12.695, 0.637, 15.461], [-2.258, 1.564, 15.469], [-7.529, 1.186, 15.496], [-0.49, 6.317, 15.466], [-3.981, 3.728, 15.48], [-5.756, 2.445, 16.977], [-2.247, 5.043, 16.954], [-9.266, -0.161, 16.94], [-12.761, -2.794, 16.927], [-3.994, 0.246, 17.05], [-0.475, 2.877, 17.026], [-7.498, 4.586, 17.026], [-10.995, 2.001, 17.022], [-8.377, 2.207, 17.831], [-4.875, 4.813, 17.812], [-11.895, -0.414, 17.786], [-1.368, 0.479, 17.783], [-6.616, 0.05, 17.807], [-3.106, 2.65, 17.815], [-10.12, 4.4, 17.766], [-13.651, 1.796, 17.797], [-6.63, 3.519, 19.414], [-3.14, 6.119, 19.412], [-10.142, 0.905, 19.394], [-13.662, -1.692, 19.373], [-4.874, 1.356, 19.441], [-1.359, 3.977, 19.366], [-8.383, -1.244, 19.354], [-11.884, 3.098, 19.37], [-9.25, 3.313, 20.144], [-5.763, -1.05, 20.19], [-12.764, 0.696, 20.135], [-2.221, 1.565, 20.135], [-7.494, 1.132, 20.254], [-3.996, 3.737, 20.284], [-11.011, -1.486, 20.234], [-0.481, 6.342, 20.238]]}}], "notes_on_the_results": {"notes": ["at hole barriers under 0.02 eV the Fermi level is inside r²SCAN's own valence band, whose holes may hold the barrier up", "in its cell the two crystals have mixed, so the interface isn't abrupt: the barrier there is that of the mixed layer found, and not of the contact's own crystal and face, and the interface energy includes the heat of that reaction, as far as this thin cell and short search let it go", "the search could add or remove atoms at the chemical potentials given, as if from a reservoir, and the interface energy includes what that gained; had the two crystals been their only source, with pure elements left over, the same cells would give 1.18 J/m², or less if those elements reacted in turn"]}, "run_times": ["structure search with the learned potential PET-MAD, 5 runs (129 to 191 atoms): 620 to 1,100 s each on 16 vCPUs (AMD EPYC, Intel Xeon).", "r²SCAN relaxation in our DFT code (190 atoms): 1,033 s on 60 vCPUs (Intel Xeon).", "r²SCAN single point in our DFT code (190 atoms): 263 s on 60 vCPUs (AMD EPYC)."]}